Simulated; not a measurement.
{"formula": "V2MoSe6", "space_group": "C2/m", "property": "orbital make-up of the electronic states", "method": {"name": "r²SCAN+rVV10, with Löwdin's projections of the states", "program": "our DFT code", "known_error": "In our tests on 61 crystals, our DFT code and VASP agreed within 0.05 eV on a centre and 1 point on a share nine times in ten, but another choice of orbitals often changes a share by 10 to 60% of itself, and typically moves a centre by 0.1 eV, or by 0.3 for an early metal's d and 0.7 for a metal's p."}, "notes": ["Our DFT code projects the states on free atoms' orbitals, made orthogonal by Löwdin's method, and our own script averages over energy, so counts and shares are approximate.", "A shell's centre is the mean energy of the middle 80% of its filled states, over all its element's atoms, and its marks are the means around their 10% and 90% points. Its count includes its share of the bonds, so a formally empty shell has one too.", "Energies are from the Fermi level, and states are counted down to −17 eV. A shell may have gaps between its marks, so its centre is a mean and needn't be a level. Weight in a distant band can pull a mark far out, and the centre too.", "Densities of states are of both spins, and are converged to about 5%, except beside narrow peaks and in dips. Those at the Fermi level are averaged over about 0.1 eV, so beside a steep edge they take in its tail.", "The rest of the states lies in shells that aren't named, such as most elements' outer s, or in no orbital, as between the atoms. Most metals' empty p shells aren't projected on, so their neighbours' counts and shares take in part of that weight.", "These states are calculated without spin–orbit coupling, which would split Se 4p.", "The remaining notes are on the crystal's structure and ground state.", "r²SCAN+rVV10 can give a metal moments that are too large, or that the real one lacks, and can choose the wrong order."], "caution": "The crystal's structure or ground state is in some doubt; see the notes after the results.", "structure": {"cell": {"a": 16.064, "b": 3.321, "c": 7.506, "beta": 112.16}, "sites": [["V", "4i", 0.3472, 0, 0.6965], ["Mo", "2a", 0, 0, 0], ["Se", "4i", 0.1695, 0, 0.0803], ["Se", "4i", 0.1728, 0, 0.5663], ["Se", "4i", 0.4964, 0, 0.2551]], "relaxed_in": "r²SCAN+rVV10", "starting_structure": "a calculated one from the Alexandria database"}, "values": {"filled_shells": {"V 3d": {"electrons_per_atom": 3.8, "centre_eV": -2.37, "lower_mark_eV": -5.8, "upper_mark_eV": -0.5}, "Mo 4d": {"electrons_per_atom": 5.3, "centre_eV": -2.95, "lower_mark_eV": null, "upper_mark_eV": -0.5}, "Se 4p": {"electrons_per_atom": 4.3, "centre_eV": -3.31, "lower_mark_eV": -5.4, "upper_mark_eV": -1.2}}, "states_at_the_fermi_level_per_eV_per_atom": 0.18, "mean_states_per_eV_per_atom_in_ranges_from_the_fermi_level": {"−1.5 to 0 eV": 0.58, "−0.3 to 0 eV": 0.32, "0 to 0.3 eV": 0.31, "0 to 1.5 eV": 0.63}, "shares_at_the_fermi_level_percent": {"V 3d": 44, "Se 4p": 39, "Mo 4d": 15, "the rest": 3}, "states_at_the_fermi_level_per_eV_per_atom_of_its_element": {"V 3d": 0.36, "Mo 4d": 0.25, "Se 4p": 0.1}}, "ground_state": {"method": "r²SCAN+rVV10", "program": "our DFT code", "energy_above_hull_meV_per_atom": 85, "magnetic_order": "antiferromagnetic"}, "notes_on_the_results": {"notes": ["Part of Mo 4d lies far down, among the s bands, which pull its lower mark down to −7.3 eV, so that isn't given as a value.", "Within 1.5 eV of the Fermi level the density of states, per eV and atom and averaged over about 0.1 eV, is highest (0.91) at +0.45 eV. Within 1.5 eV of the Fermi level it is lowest (0.16) at −0.05 eV.", "The remaining notes are on the crystal's structure and ground state.", "The ground state's bands, in r²SCAN+rVV10, touch or overlap only slightly, and that functional can close a real gap."]}, "run_times": {"this_property": ["Our DFT code, r²SCAN+rVV10 single point with density of states (9 atoms, 605 k-points, 4,000-point k-mesh for the density of states, spin-polarised): 6.5 min on 16 vCPUs (AMD EPYC)."]}}